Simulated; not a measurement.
{"material": "amorphous SiO₂/largely crystalline HfO₂ with an oxide layer of 50% Al and 50% Sc", "family": "dipole layers between amorphous silica and largely crystalline hafnia", "design": {"dopant": "Sc", "codopant": "Al", "share": 50}, "added_cations_1e14_per_cm2": {"Al": 3.63, "Sc": 3.63}, "method": "Learned potentials made this structure. NEP89 quenched the two films, and PET-MAD relaxed them, and then, with every mass set to 25 u, melted the middle of the stack at 5000 K, held it at 3200 K for 4.5 ps, cooled it to 1400 K in 9 ps and then to 100 K, and relaxed it. r²SCAN at 500 eV (PAW, Γ point, dipole correction) then relaxed it for up to 12 steps, towards 0.12 eV/Å. Atoms tagged 0 stayed where the potentials put them, and those tagged 2 moved as one body. The undoped stacks' and crystalline oxides' values were calculated beforehand in the DFT code, with the same PAW files. A threshold shift is the vacuum step of a blank, which is the same stack with a layer of HfO₂, less this stack's.", "check_against_measurements": "This method missed its check: for six elements, differences between mean shifts were 0.32 V off, where 0.25 was allowed and predicting no change gives 0.44. That supports a large change's direction, and not its size. The other quantities are unchecked. Measured with Al alone, in other stacks: +40 mV for each 10¹⁴/cm² (Suarez-Segovia et al., IEEE Electron Device Letters), and +0.12 V for 0.56 nm of its oxide (Zheng et al., IEEE Transactions on Electron Devices, 2022). Measured with Sc alone, in other stacks: −0.05 V for a whole film of its oxide, with fixed charge taken out (Adachi et al., ECS Transactions 11(4), 157, 2007).", "limits": "There is no silicon channel, gate metal or fixed charge, and the layer was put at the interface by hand. The potentials have no explicit long-range electrostatics. PET-MAD's energies favour large dipoles more than r²SCAN's do, so it probably exaggerates differences between layers. The slab's free faces can set its gap. The melt's height is fixed by an assumed volume for each oxide, which the added thickness mostly repeats.", "note": "This is one small glass. Its step scatters from glass to glass by 0.6 to 1.2 V, depending on the layer, so only the mean of many is a prediction. A state's shares are as the DFT code divides it among the atoms, and another division would give other shares.", "zero_of_the_shifts": "The blank only adds HfO₂ to HfO₂, which should shift nothing, yet its vacuum step lies 0.26 ± 0.05 V from that of the stack with no layer, for an unknown cause. So the zero of these shifts is unsure by about that much, and those from the blank were mostly more negative than the measured ones. This layer's mean shift is negative from the blank and positive from the stack with no layer, so the calculation doesn't show which way it moves a threshold.", "threshold_shift_of_all_cells_V": {"mean": -0.108, "standard_error": 0.071, "cells": 127, "mean_from_the_stack_with_no_layer": 0.156}, "r2SCAN": {"vacuum_step_hafnia_less_silica_eV": -2.516, "slab_gap_eV": 3.535, "highest_filled_state_shares": {"Si": 0.04, "O": 0.95, "Hf": 0.0, "Sc": 0.0, "Al": 0.0}, "lowest_empty_state_shares": {"Si": 0.0, "O": 0.39, "Hf": 0.59, "Sc": 0.01, "Al": 0.0}, "threshold_shift_V": 0.988, "largest_force_left_eV_per_angstrom": 0.061, "dopants": {"Al": {"effective_coordination_number": 3.92, "oxygen_bond_angstrom": 1.767, "share_of_its_oxygens_on_Si": 0.4, "share_of_its_oxygens_on_Hf": 0.53}, "Sc": {"effective_coordination_number": 5.0, "oxygen_bond_angstrom": 2.091, "share_of_its_oxygens_on_Si": 0.26, "share_of_its_oxygens_on_Hf": 0.68}}, "Si_O_Si_bridges": 43, "oxygens_on_one_Si": 10, "O_O_bonds": 0}, "structure_from_the_learned_potentials": {"cell_angstrom": [10.5, 10.5, 29.0], "elements": "Si O O O O O O O O O Si O Si O O Si Si Si O O O O Si O O O O O Si O O Si O O O Si Si O O O O O O O O Si O Si O O Si Si Si O Si Si Si Si O O Si O O Si O O O Si O O Si O O O Hf Hf Hf O O Hf Hf O O O O Hf O O O Hf O O Hf O O O Hf O O Hf Hf Hf O Hf O O O O Hf O Hf O O O Hf Hf O O O O Hf O Hf O Hf O O O O Hf O O O O O O O Hf O O O O Hf Hf Sc O Sc Al Sc O O O Al O O O O O O O Sc O Al Al", "tags": "10111111100010110000100100100100111111000100100010111111100011001100011121121111111122221112121212122121122122222111212221212212122211211121122211111111111111111111", "positions_angstrom": [[6.75, 4.163, 11.912], [1.604, 3.578, 8.79], [8.887, 1.708, 9.754], [2.227, 4.694, 11.279], [7.304, 5.31, 12.959], [9.166, 9.673, 9.644], [7.803, 10.075, 11.913], [5.945, 4.738, 10.591], [5.788, 9.501, 10.56], [5.848, 6.997, 9.153], [1.526, 3.075, 7.257], [8.261, 9.441, 5.526], [9.308, 2.413, 11.128], [1.726, 1.472, 7.192], [6.547, 0.628, 17.987], [9.894, 6.78, 10.504], [8.939, 3.014, 6.172], [4.393, 4.19, 7.199], [9.164, 0.213, 7.649], [5.529, 4.785, 6.141], [3.698, 0.878, 10.571], [5.599, 0.946, 6.355], [9.341, 0.075, 6.032], [9.467, 6.745, 12.079], [7.541, 5.536, 7.71], [2.897, 3.779, 6.594], [2.164, 10.419, 12.664], [0.413, 10.182, 5.77], [8.28, 0.438, 8.97], [1.982, 7.139, 12.546], [4.138, 5.215, 8.432], [7.196, 8.347, 6.158], [0.238, 3.104, 10.977], [6.904, 7.688, 12.198], [1.006, 0.11, 10.295], [8.867, 0.12, 12.985], [0.328, 9.448, 9.375], [5.834, 3.137, 12.747], [1.435, 9.415, 8.01], [3.192, 10.084, 6.122], [8.231, 4.339, 5.469], [9.58, 1.401, 12.358], [5.116, 2.912, 7.895], [6.744, 0.899, 8.684], [8.441, 6.827, 9.818], [7.1, 5.345, 6.151], [7.702, 2.66, 7.196], [7.386, 6.855, 8.654], [3.145, 9.082, 10.488], [7.171, 6.848, 5.471], [1.096, 4.215, 10.211], [4.961, 5.777, 9.771], [2.416, 10.456, 11.098], [8.116, 3.454, 11.427], [4.392, 9.993, 9.941], [8.039, 6.773, 12.918], [6.428, 9.224, 12.025], [1.708, 10.411, 6.753], [7.702, 8.119, 7.688], [9.097, 1.572, 5.38], [3.708, 5.178, 14.88], [8.838, 9.618, 19.331], [4.488, 10.1, 8.35], [6.295, 1.896, 7.493], [0.4, 7.972, 10.054], [9.938, 9.503, 13.533], [5.653, 8.899, 6.176], [4.717, 10.113, 6.741], [10.487, 3.394, 6.683], [0.122, 5.464, 9.93], [2.94, 5.985, 11.994], [3.991, 6.446, 10.857], [4.714, 5.959, 23.619], [6.479, 2.563, 19.985], [8.118, 3.739, 16.307], [6.153, 9.462, 22.093], [7.462, 0.484, 16.093], [1.6, 2.597, 16.11], [9.069, 2.297, 19.659], [5.142, 9.588, 18.175], [10.244, 5.979, 18.538], [0.669, 8.098, 15.368], [7.949, 0.537, 14.229], [3.697, 5.942, 19.28], [2.272, 5.961, 23.568], [0.902, 2.462, 22.087], [9.965, 9.461, 23.619], [5.038, 0.712, 21.801], [3.58, 0.625, 17.805], [3.442, 2.192, 16.524], [8.395, 7.296, 14.405], [10.287, 7.712, 21.805], [2.581, 7.75, 19.472], [5.039, 7.71, 21.806], [1.221, 7.55, 17.938], [10.288, 4.212, 21.803], [7.7, 0.844, 19.593], [2.272, 2.462, 23.561], [3.795, 7.964, 17.72], [8.818, 4.21, 23.196], [6.156, 2.461, 22.098], [7.596, 4.252, 19.528], [9.965, 5.961, 23.619], [5.231, 6.13, 17.917], [5.713, 9.78, 16.084], [5.038, 4.21, 21.805], [2.314, 0.709, 21.606], [1.207, 5.956, 19.985], [0.904, 5.962, 22.093], [2.272, 9.465, 23.566], [3.566, 4.209, 23.193], [7.523, 2.464, 23.575], [7.566, 4.207, 21.612], [8.877, 5.981, 19.976], [2.484, 4.279, 19.387], [7.759, 7.79, 19.484], [7.566, 0.716, 21.612], [1.133, 9.318, 19.92], [7.565, 7.711, 21.611], [4.713, 9.46, 23.617], [3.566, 0.709, 23.191], [9.102, 4.287, 18.088], [6.152, 5.96, 22.095], [9.814, 4.38, 15.538], [3.567, 7.71, 23.194], [7.523, 9.464, 23.566], [6.341, 5.912, 19.866], [2.316, 4.213, 21.607], [6.362, 9.468, 19.962], [8.818, 7.71, 23.195], [9.966, 2.46, 23.616], [10.287, 0.71, 21.801], [8.963, 9.605, 16.317], [0.724, 0.562, 18.068], [4.714, 2.458, 23.62], [3.706, 3.495, 18.04], [3.172, 8.892, 14.905], [2.237, 0.476, 19.423], [7.523, 5.962, 23.568], [4.23, 3.662, 15.142], [1.087, 4.47, 17.837], [2.316, 7.711, 21.611], [0.903, 9.461, 22.091], [8.819, 0.711, 23.196], [2.459, 7.524, 16.158], [9.107, 7.471, 17.938], [10.242, 9.233, 17.942], [5.401, 2.555, 14.283], [1.544, 8.784, 13.516], [6.666, 4.674, 17.558], [6.727, 2.522, 15.462], [5.434, 9.668, 13.192], [9.492, 8.511, 14.986], [2.137, 5.408, 15.37], [4.432, 6.14, 15.978], [6.328, 7.791, 18.022], [4.36, 1.208, 14.87], [3.669, 9.484, 19.703], [8.78, 1.957, 16.936], [3.824, 5.481, 13.313], [10.391, 2.414, 18.21], [1.498, 2.46, 19.796], [0.978, 4.234, 15.992], [4.606, 9.912, 14.675]]}, "structure_after_r2SCAN": {"cell_angstrom": [10.5, 10.5, 29.0], "elements": "Si O O O O O O O O O Si O Si O O Si Si Si O O O O Si O O O O O Si O O Si O O O Si Si O O O O O O O O Si O Si O O Si Si Si O Si Si Si Si O O Si O O Si O O O Si O O Si O O O Hf Hf Hf O O Hf Hf O O O O Hf O O O Hf O O Hf O O O Hf O O Hf Hf Hf O Hf O O O O Hf O Hf O O O Hf Hf O O O O Hf O Hf O Hf O O O O Hf O O O O O O O Hf O O O O Hf Hf Sc O Sc Al Sc O O O Al O O O O O O O Sc O Al Al", "tags": "10111111100010110000100100100100111111000100100010111111100011001100011121121111111122221112121212122121122122222111212221212212122211211121122211111111111111111111", "positions_angstrom": [[6.702, 4.128, 11.872], [1.604, 3.578, 8.79], [8.895, 1.716, 9.732], [2.231, 4.659, 11.253], [7.241, 5.254, 12.953], [9.155, 9.671, 9.641], [7.729, 10.044, 11.829], [5.9, 4.736, 10.58], [5.723, 9.426, 10.512], [5.848, 6.997, 9.153], [1.526, 3.075, 7.257], [8.261, 9.441, 5.526], [9.282, 2.426, 11.105], [1.726, 1.472, 7.192], [6.419, 0.498, 17.893], [9.889, 6.772, 10.506], [8.939, 3.014, 6.172], [4.393, 4.19, 7.199], [9.164, 0.213, 7.649], [5.529, 4.785, 6.141], [3.682, 0.859, 10.579], [5.599, 0.946, 6.355], [9.341, 0.075, 6.032], [9.438, 6.687, 12.079], [7.541, 5.536, 7.71], [2.897, 3.779, 6.594], [2.114, 10.391, 12.642], [0.413, 10.182, 5.77], [8.28, 0.438, 8.97], [1.925, 7.093, 12.506], [4.138, 5.215, 8.432], [7.196, 8.347, 6.158], [0.217, 3.118, 10.993], [6.887, 7.622, 12.116], [0.975, 0.138, 10.272], [8.779, 0.096, 12.905], [0.316, 9.45, 9.362], [5.794, 3.069, 12.678], [1.435, 9.415, 8.01], [3.192, 10.084, 6.122], [8.231, 4.339, 5.469], [9.495, 1.402, 12.341], [5.116, 2.912, 7.895], [6.744, 0.899, 8.684], [8.444, 6.816, 9.814], [7.1, 5.345, 6.151], [7.702, 2.66, 7.196], [7.386, 6.855, 8.654], [3.075, 9.077, 10.459], [7.171, 6.848, 5.471], [1.084, 4.204, 10.198], [4.944, 5.788, 9.752], [2.378, 10.461, 11.075], [8.086, 3.464, 11.381], [4.341, 9.968, 9.924], [7.988, 6.707, 12.875], [6.382, 9.144, 11.952], [1.708, 10.411, 6.753], [7.702, 8.119, 7.688], [9.097, 1.572, 5.38], [3.608, 5.068, 14.78], [8.724, 9.47, 19.208], [4.488, 10.1, 8.35], [6.295, 1.896, 7.493], [0.382, 7.989, 10.088], [9.843, 9.472, 13.448], [5.653, 8.899, 6.176], [4.717, 10.113, 6.741], [10.487, 3.394, 6.683], [0.134, 5.473, 9.925], [2.914, 5.972, 11.941], [3.959, 6.471, 10.821], [4.6, 5.811, 23.492], [6.371, 2.419, 19.868], [7.996, 3.622, 16.179], [6.039, 9.314, 21.966], [7.312, 0.381, 15.99], [1.479, 2.453, 16.03], [8.968, 2.153, 19.52], [5.014, 9.454, 18.061], [10.116, 5.842, 18.406], [0.555, 8.066, 15.301], [7.833, 0.474, 14.144], [3.565, 5.808, 19.181], [2.158, 5.813, 23.441], [0.788, 2.314, 21.96], [9.851, 9.313, 23.492], [4.924, 0.564, 21.674], [3.453, 0.506, 17.691], [3.331, 2.063, 16.393], [8.296, 7.25, 14.364], [10.173, 7.564, 21.678], [2.454, 7.611, 19.347], [4.925, 7.562, 21.679], [1.098, 7.402, 17.819], [10.174, 4.064, 21.676], [7.603, 0.702, 19.47], [2.158, 2.314, 23.434], [3.669, 7.824, 17.614], [8.705, 4.062, 23.069], [6.042, 2.313, 21.97], [7.48, 4.108, 19.394], [9.851, 5.813, 23.492], [5.106, 5.987, 17.827], [5.577, 9.652, 15.994], [4.924, 4.062, 21.678], [2.2, 0.561, 21.478], [1.069, 5.806, 19.862], [0.79, 5.814, 21.966], [2.158, 9.317, 23.439], [3.452, 4.061, 23.066], [7.409, 2.316, 23.448], [7.452, 4.059, 21.485], [8.752, 5.842, 19.842], [2.354, 4.149, 19.241], [7.639, 7.658, 19.35], [7.452, 0.569, 21.485], [1.009, 9.176, 19.796], [7.451, 7.563, 21.484], [4.599, 9.312, 23.49], [3.452, 0.562, 23.064], [8.986, 4.151, 17.959], [6.039, 5.812, 21.968], [9.706, 4.229, 15.427], [3.453, 7.562, 23.067], [7.409, 9.317, 23.439], [6.213, 5.762, 19.76], [2.202, 4.065, 21.48], [6.245, 9.324, 19.845], [8.704, 7.563, 23.068], [9.853, 2.312, 23.489], [10.173, 0.563, 21.674], [8.833, 9.531, 16.228], [0.596, 0.419, 17.941], [4.6, 2.311, 23.492], [3.583, 3.389, 17.893], [3.07, 8.78, 14.818], [2.106, 0.336, 19.291], [7.409, 5.814, 23.441], [4.086, 3.534, 15.002], [0.977, 4.356, 17.693], [2.202, 7.563, 21.484], [0.789, 9.313, 21.964], [8.705, 0.563, 23.068], [2.34, 7.408, 16.046], [8.979, 7.338, 17.81], [10.131, 9.09, 17.798], [5.282, 2.441, 14.166], [1.449, 8.748, 13.439], [6.552, 4.543, 17.459], [6.562, 2.409, 15.394], [5.384, 9.549, 13.128], [9.39, 8.478, 14.887], [2.03, 5.282, 15.246], [4.325, 5.997, 15.903], [6.202, 7.649, 17.911], [4.253, 1.082, 14.748], [3.542, 9.349, 19.591], [8.634, 1.837, 16.823], [3.801, 5.46, 13.249], [10.279, 2.276, 18.044], [1.388, 2.322, 19.659], [0.875, 4.094, 15.846], [4.498, 9.79, 14.568]]}, "run_times": ["melt and quench of 2 cells with the learned potential PET-MAD, 64 runs (164 atoms): 2,060 to 5,225 s each on 4 vCPUs (AMD EPYC, Intel Xeon).", "r²SCAN relaxation, 128 runs (164 atoms): 98 to 963 s each on 16 vCPUs (AMD EPYC, Intel Xeon).", "HSE06 single point, 4 runs (164 atoms): 377 to 1,376 s each on 16 vCPUs (AMD EPYC, Intel Xeon)."]}